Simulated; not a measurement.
{"conductor": "Mo (bcc)", "grain_boundary": "asymmetric 48.9° boundary (1 -4 0)/(-10 -2 7) (Σ51)", "guest": "C", "series": ["One C atom in each repeat of the asymmetric 48.9° boundary (1 -4 0)/(-10 -2 7) (Σ51) of Mo (bcc)"], "method_of_the_energies": "Plane-wave PAW DFT in our DFT code, at 0 K, without vibrations or spin–orbit coupling. The periodic cell has 257 atoms, and two boundaries about 17 Å apart, which an inversion makes alike. r²SCAN relaxed its atoms (to 0.015 eV/Å, on a coarser mesh, and without the program's test for saddles) and its third vector. The energies are single points on a mesh of 16 k-points in the whole zone, in a single layer along the normal, with a Gaussian smearing of 0.15 eV extrapolated to none, and with the search for lower electronic states on. Those in PBEsol and RPBE are on r²SCAN's structures, scaled evenly to each method's own bulk volume. The plane waves fade out smoothly around 540 eV in r²SCAN, 510 eV in PBEsol and 510 eV in RPBE. The segregation energy is the cost of moving the guest to the boundary from the perfect crystal, so a negative one favours the boundary. In the perfect crystal the guest has the lowest of 2 forms that r²SCAN relaxed, in holes that a learned potential proposed or in an atom's place. That cell is fixed, and has 144 sites and 64 k-points. Any of the host's atoms that are gained or lost count at the bulk's energy. The clean boundary has the same cutoffs and k-points.", "method_of_the_resistance": "Landauer transmission at zero bias between two semi-infinite perfect crystals, from plane-wave PAW DFT in our DFT code, in r²SCAN, PBEsol and LAK (the meta-GGA of Lebeda, Aschebrock and Kümmel), all on one structure. The junction's potential comes from a slab of 364 atoms, with about 15 Å or more of each crystal, k-points that span 38 Å or more, a Gaussian smearing of 0.1 eV and no search for lower electronic states. Each crystal's potential comes from a bulk run of its own. The plane waves fade out smoothly around 540 eV in r²SCAN, 510 eV in PBEsol and 570 eV in LAK. The conductance per area, G, is averaged over the electrons' energies at 300 K, with the atoms at rest, and is summed over 42 inequivalent k-points in r²SCAN, on a fixed mesh of 10×8. With G₁ and G₂ the perfect crystals' ballistic conductances, the specific resistance is 1/G − (1/G₁ + 1/G₂)/2, a formula that takes the arriving electrons' directions to be randomised. 1 fΩ m² is 10⁻¹⁵ Ω m². The junction is one boundary of the periodic cell, cut midway to the next on each side, and not relaxed again. The program's second, refined self-consistent run was left out.", "structure_found_by": "The clean boundary is the lowest that r²SCAN relaxed after a search on learned potentials. The learned potential PET-MAD relaxed one C atom in each of 209 of the boundary's holes, which gave 123 unlike sites that lie within 4 Å of its plane and beside a disturbed atom. This series takes that potential's three lowest, and others spread evenly over its ranks. This one was number 50 from the lowest, and r²SCAN relaxed it, with no annealing. The guests repeat with the cell.", "tests": "For three lone O and C atoms at such boundaries in Ru and Cu, finer meshes at the boundary changed the segregation energy by at most 0.025 eV (2.5%). A finer sum over k-points, with 15 Å of each crystal in place of 11, changed the added resistance by at most 3% of itself. Thicker grains weren't tested with a guest. Without one, grains about 1.7 times as thick changed the resistance by 7% in MoSi2, by 4% in Cu and by under 2% in seven other conductors. On 15 ordered grain boundaries in 11 conductors, 25 Å of each crystal in the slab changed the resistance by at most 0.5%. As a second code, SIESTA with TBtrans repeated 21 of our smaller general boundaries and faults in PBEsol, on the same structures and by the same formula. Of those, 9 had guests, and all were drawn at random. Our DFT code's whole resistance differed from SIESTA's by a median 0.9%, and by at most 19%.", "lab_check": "We found no usable measurement of what a known amount of an impurity adds to a boundary's resistance. On elemental metals' clean boundaries this method missed its lab check, as in earlier studies, since real polycrystals resisted up to several times as much. These energies haven't been compared with measurements.", "geometry": {"chosen": "At random, from the boundaries with unlike planes on the two sides that fit a small periodic cell, are turned by over 15° and lie over 10° from a symmetric one, leaving out those near Σ3 to Σ11. It stands for a general boundary, but isn't a draw from a real film's.", "lower grain": {"plane": "(1 -4 0)", "along_x": "[0 0 -1]"}, "upper grain": {"plane": "(-10 -2 7)", "along_x": "[-1 -2 -2]"}, "disorientation_deg": 48.9, "that_smallest_equivalent_rotation's_axis_from_the_boundary's_normal_deg": 46, "sigma": 51, "largest_strain_of_either_grain_in_the_plane_percent": 0.0, "r²SCAN_lattice_constants_A": [3.151, 3.151, 3.151]}, "guests_per_nm2": 0.81, "segregation_energy_eV": {"r²SCAN": -1.25, "PBEsol": -1.19, "RPBE": -1.1}, "resistance": {"r²SCAN": {"specific_resistance_fOhm_m2": 1.04, "conductance_per_fOhm_m2": 0.535, "perfect_crystal's_ballistic_conductance_per_fOhm_m2": {"lower grain": 1.24, "upper grain": 1.18}, "percent_of_channels_reflected": {"lower grain": 57.0, "upper grain": 54.8}, "percent_that_must_reflect_for_want_of_a_channel_at_the_same_wavevector_of_this_cell": {"lower grain": 9.0, "upper grain": 4.0}, "change_in_the_resistance_on_every_other_k_point_percent": 0.9}, "PBEsol": {"specific_resistance_fOhm_m2": 1.0, "conductance_per_fOhm_m2": 0.5558, "perfect_crystal's_ballistic_conductance_per_fOhm_m2": {"lower grain": 1.28, "upper grain": 1.22}, "percent_of_channels_reflected": {"lower grain": 56.7, "upper grain": 54.5}, "percent_that_must_reflect_for_want_of_a_channel_at_the_same_wavevector_of_this_cell": {"lower grain": 9.0, "upper grain": 4.0}, "change_in_the_resistance_on_every_other_k_point_percent": 1.3}, "LAK": {"specific_resistance_fOhm_m2": 1.1, "conductance_per_fOhm_m2": 0.512, "perfect_crystal's_ballistic_conductance_per_fOhm_m2": {"lower grain": 1.2, "upper grain": 1.14}, "percent_of_channels_reflected": {"lower grain": 57.2, "upper grain": 55.1}, "percent_that_must_reflect_for_want_of_a_channel_at_the_same_wavevector_of_this_cell": {"lower grain": 9.0, "upper grain": 4.0}, "change_in_the_resistance_on_every_other_k_point_percent": 0.4}}, "its_range_across_methods_as_percent_of_their_mean": 9.1, "resistivity_that_one_such_boundary_across_a_line_every_10_nm_would_add_uOhm_cm": {"r²SCAN": 10.4, "PBEsol": 10.0, "LAK": 11.0}, "the_clean_boundary": {"r²SCAN_energy_J_m2": 2.24, "specific_resistance_fOhm_m2": {"r²SCAN": 1.02, "PBEsol": 0.982, "LAK": 1.07}}, "added_resistance": {"fOhm_m2": {"r²SCAN": 0.026, "PBEsol": 0.019, "LAK": 0.031}, "as_percent_of_the_clean": {"r²SCAN": 2.5, "PBEsol": 2.0, "LAK": 2.9}, "agreement": "Every method has the resistance rise.", "fOhm_m2_on_every_other_k_point": {"r²SCAN": 0.028, "PBEsol": 0.02, "LAK": 0.029}}, "the_boundary": {"about": "In r²SCAN, against the perfect crystal with as many atoms. An atom is disturbed if its dozen or so nearest neighbours lie, as a root mean square, over 0.27 Å from their places on either side. Those counts, the distances and the holes are of the host's atoms alone. A guest's neighbours reach to 1.25 times its shortest bond to another element, allowing for the atoms' sizes.", "guests": [{"height_over_the_boundary's_plane_A": -0.7, "neighbours_A": [["Mo", 2.08], ["Mo", 2.11], ["Mo", 2.13], ["Mo", 2.17], ["Mo", 2.2], ["Mo", 2.47]], "Voronoi_volume_A3": 10.9, "Bader_charge_e": -1.49}], "the_guest_in_the_bulk": {"sort": "an added atom", "neighbours_A": [["Mo", 1.95], ["Mo", 1.95], ["Mo", 2.18], ["Mo", 2.18], ["Mo", 2.18], ["Mo", 2.18]], "Voronoi_volume_A3": 9.2, "Bader_charge_e": -1.56}, "farthest_that_a_host_atom_moved_A": 1.12, "with_the_guests": {"repeat's_area_A2": 122.8, "excess_volume_A3_per_A2": 0.34, "disturbed_atoms_per_nm2": 35.0, "thickness_of_their_layer_A": 6.2, "change_in_pairs_within_3.8_A_per_nm2": {"Mo–Mo": -15.5}, "shortest_distances_A": {"Mo–Mo": {"here": 2.39, "in_the_bulk": 2.73}}, "roomiest_hole's_distance_to_its_atoms_A": {"here": 2.23, "in_the_bulk": 1.76}}, "clean": {"repeat's_area_A2": 122.8, "excess_volume_A3_per_A2": 0.25, "disturbed_atoms_per_nm2": 34.2, "thickness_of_their_layer_A": 6.2, "change_in_pairs_within_3.8_A_per_nm2": {"Mo–Mo": -9.0}, "shortest_distances_A": {"Mo–Mo": {"here": 2.43, "in_the_bulk": 2.73}}, "roomiest_hole's_distance_to_its_atoms_A": {"here": 2.2, "in_the_bulk": 1.76}}}, "structure": {"repeat_in_the_plane_A": [[9.4523, 0.0, 0.0], [0.0, 12.991, 0.0]], "lower_crystal": {"fills_the_heights_below_A": 0.0, "vectors_A": [[-3.1508, 0.0, 0.0], [0.0, -12.991, 0.0], [1.5754, -4.9671, 0.3821]], "atoms_A": [["Mo", 2.363, 8.979, -0.191]]}, "atoms_between_A": [["Mo", 7.09, 4.011, 0.205], ["Mo", 3.937, 4.016, 0.21], ["Mo", 0.78, 4.015, 0.212], ["Mo", 5.515, 12.033, 0.554], ["Mo", 8.667, 12.033, 0.556], ["Mo", 2.362, 12.032, 0.576], ["Mo", 3.94, 7.068, 0.951], ["Mo", 0.793, 7.072, 0.952], ["Mo", 7.095, 7.058, 0.966], ["Mo", 2.356, 2.105, 1.349], ["Mo", 5.512, 2.102, 1.358], ["Mo", 8.661, 2.099, 1.359], ["Mo", 0.787, 10.127, 1.693], ["Mo", 3.931, 10.125, 1.695], ["Mo", 7.09, 10.118, 1.706], ["Mo", 2.365, 5.16, 2.102], ["Mo", 5.519, 5.154, 2.129], ["Mo", 8.666, 5.149, 2.137], ["Mo", 7.089, 0.2, 2.459], ["Mo", 3.935, 0.194, 2.486], ["Mo", 0.78, 0.193, 2.505], ["Mo", 5.522, 8.201, 2.845], ["Mo", 8.671, 8.204, 2.854], ["Mo", 2.367, 8.216, 2.856], ["Mo", 3.932, 3.255, 3.264], ["Mo", 7.085, 3.254, 3.273], ["Mo", 0.773, 3.257, 3.283], ["Mo", 5.501, 11.278, 3.559], ["Mo", 8.67, 11.271, 3.588], ["Mo", 2.356, 11.288, 3.633], ["Mo", 0.781, 6.323, 4.011], ["Mo", 3.957, 6.297, 4.028], ["Mo", 7.1, 6.276, 4.082], ["Mo", 5.5, 1.339, 4.399], ["Mo", 2.345, 1.353, 4.405], ["Mo", 8.667, 1.328, 4.427], ["Mo", 0.798, 9.394, 4.695], ["Mo", 7.092, 9.315, 4.722], ["Mo", 3.922, 9.361, 4.722], ["Mo", 2.369, 4.429, 5.094], ["Mo", 5.51, 4.405, 5.217], ["Mo", 8.647, 4.403, 5.23], ["Mo", 7.072, 12.456, 5.409], ["Mo", 3.943, 12.436, 5.529], ["Mo", 0.787, 12.434, 5.588], ["Mo", 2.437, 7.459, 5.892], ["Mo", 5.542, 7.416, 5.912], ["Mo", 8.637, 7.462, 5.961], ["Mo", 3.947, 2.426, 6.252], ["Mo", 7.049, 2.423, 6.263], ["Mo", 0.66, 2.486, 6.354], ["Mo", 5.481, 10.482, 6.441], ["Mo", 8.549, 10.518, 6.553], ["Mo", 2.408, 10.673, 6.766], ["Mo", 0.851, 5.691, 7.007], ["Mo", 4.015, 5.655, 7.192], ["Mo", 7.215, 5.487, 7.378], ["Mo", 2.461, 0.61, 7.47], ["Mo", 0.911, 8.73, 7.506], ["C", 7.166, 11.943, 7.511], ["Mo", 8.698, 0.406, 7.599], ["Mo", 5.602, 0.372, 7.782], ["Mo", 3.946, 8.678, 7.809], ["Mo", 2.35, 3.617, 7.835], ["Mo", 5.316, 3.456, 8.155], ["Mo", 6.583, 8.007, 8.325], ["Mo", 6.109, 10.64, 8.745], ["Mo", 7.72, 2.676, 8.766], ["Mo", 9.045, 7.349, 9.106], ["Mo", 8.711, 10.313, 9.125], ["Mo", 0.138, 4.693, 9.25], ["Mo", 0.79, 2.076, 9.392], ["Mo", 1.304, 12.384, 9.405], ["Mo", 2.374, 7.066, 9.503], ["Mo", 1.86, 9.786, 9.679], ["Mo", 3.506, 1.758, 9.811], ["Mo", 3.918, 12.133, 9.87], ["Mo", 2.992, 4.509, 9.999], ["Mo", 5.028, 6.739, 10.139], ["Mo", 4.451, 9.364, 10.311], ["Mo", 6.088, 1.387, 10.494], ["Mo", 5.623, 4.093, 10.558], ["Mo", 6.602, 11.741, 10.861], ["Mo", 7.133, 8.968, 10.906], ["Mo", 7.593, 6.309, 10.927], ["Mo", 8.188, 3.645, 11.162], ["Mo", 8.685, 0.949, 11.192], ["Mo", 9.229, 11.324, 11.424], ["Mo", 0.301, 8.596, 11.496], ["Mo", 0.816, 5.958, 11.6], ["Mo", 1.368, 3.257, 11.757], ["Mo", 1.902, 0.594, 11.827], ["Mo", 2.412, 10.929, 11.989], ["Mo", 2.925, 8.208, 12.109], ["Mo", 3.448, 5.594, 12.242], ["Mo", 3.991, 2.869, 12.358], ["Mo", 4.478, 0.242, 12.441], ["Mo", 5.013, 10.547, 12.631], ["Mo", 5.544, 7.843, 12.747], ["Mo", 6.07, 5.199, 12.894], ["Mo", 6.598, 2.493, 13.012], ["Mo", 7.118, 12.848, 13.146], ["Mo", 7.655, 10.132, 13.287], ["Mo", 8.171, 7.462, 13.399], ["Mo", 8.703, 4.797, 13.522], ["Mo", 9.238, 2.113, 13.642], ["Mo", 0.305, 12.448, 13.776], ["Mo", 0.828, 9.76, 13.903], ["Mo", 1.345, 7.092, 14.026], ["Mo", 1.883, 4.417, 14.15], ["Mo", 2.403, 1.739, 14.275], ["Mo", 2.928, 12.064, 14.398], ["Mo", 3.443, 9.386, 14.54], ["Mo", 3.973, 6.715, 14.67], ["Mo", 4.499, 4.039, 14.781], ["Mo", 5.021, 1.365, 14.911], ["Mo", 5.548, 11.687, 15.036], ["Mo", 6.068, 9.007, 15.171], ["Mo", 6.606, 6.329, 15.297], ["Mo", 7.129, 3.652, 15.427], ["Mo", 7.657, 0.981, 15.557], ["Mo", 8.181, 11.298, 15.691], ["Mo", 8.703, 8.62, 15.824], ["Mo", 9.231, 5.951, 15.934], ["Mo", 0.3, 3.279, 16.069], ["Mo", 0.832, 0.601, 16.188], ["Mo", 1.347, 10.92, 16.324], ["Mo", 1.876, 8.245, 16.451], ["Mo", 2.4, 5.567, 16.574]], "upper_crystal": {"fills_the_heights_above_A": 16.638, "vectors_A": [[9.4523, 0.0, 0.0], [0.0, 12.991, 0.0], [0.5251, -2.6746, 0.1274]], "atoms_A": [["Mo", 2.4, 5.567, 16.574]]}}, "run_times": ["relaxations of the guest in the boundary's holes, on the learned potential PET-MAD (257 atoms): 922 s on 32 vCPUs (AMD EPYC).", "r²SCAN relaxation of the boundary with its guest, in our DFT code (257 atoms): 21 s on one H200.", "r²SCAN single points of the grains' perfect crystals, in our DFT code, 2 runs (1 atoms): 8 to 14 s each on one H200.", "r²SCAN relaxation of the clean boundary, in our DFT code (255 atoms): 17 s on one H200.", "relaxations of the guest in the perfect crystal's holes, on the learned potential PET-MAD (145 atoms): 44 s on 32 vCPUs (AMD EPYC).", "r²SCAN relaxation of the guest in the perfect crystal, in our DFT code, 2 runs (144 to 145 atoms): 14 to 24 s each on one H200.", "r²SCAN single point of the perfect supercell, in our DFT code, 2 runs (144 atoms): 8 to 79 s each on one H200.", "r²SCAN single point of the guest in the perfect crystal, in our DFT code (145 atoms): 89 s on one H200.", "PBEsol relaxation of the bulk, in our DFT code (1 atoms): 7 s on 16 vCPUs (AMD EPYC).", "PBEsol single point of the guest in the perfect crystal, in our DFT code (145 atoms): 55 s on one H200.", "PBEsol single point of the perfect supercell, in our DFT code (144 atoms): 38 s on one H200.", "RPBE relaxation of the bulk, in our DFT code (1 atoms): 9 s on 16 vCPUs (AMD EPYC).", "RPBE single point of the guest in the perfect crystal, in our DFT code (145 atoms): 60 s on one H100.", "RPBE single point of the perfect supercell, in our DFT code (144 atoms): 38 s on one H200.", "r²SCAN single point of the bicrystal with its guests, in our DFT code (257 atoms): 138 s on one H200.", "PBEsol single point of the bicrystal with its guests, in our DFT code (257 atoms): 88 s on one H200.", "PBEsol single points of the grains' perfect crystals, in our DFT code (1 atoms): 10 s on one H200.", "RPBE single point of the bicrystal with its guests, in our DFT code (257 atoms): 82 s on one H200.", "RPBE single points of the grains' perfect crystals, in our DFT code (1 atoms): 11 s on one H200.", "r²SCAN single point of the bicrystal, in our DFT code (255 atoms): 132 s on one H200.", "PBEsol single point of the bicrystal, in our DFT code (255 atoms): 97 s on one H200.", "RPBE single point of the bicrystal, in our DFT code (255 atoms): 71 s on one H200.", "r²SCAN transmission in our DFT code, 2 runs (363 to 364 atoms): 380 to 385 s each on one H200.", "PBEsol transmission in our DFT code, 2 runs (363 to 364 atoms): 322 to 333 s each on one H200.", "LAK transmission in our DFT code, 2 runs (363 to 364 atoms): 389 to 398 s each on one H200.", "r²SCAN relaxation of the boundary with its guests taken out again, in our DFT code (255 atoms): 35 s on one H200."]}